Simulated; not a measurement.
{"material": "amorphous La₀.₉Ga₀.₁O₁.₅ on GaN", "family": "amorphous insulators on GaN and silicon carbide", "design": {"channel": "GaN", "host": "La", "guest": "Ga", "share": 0.1, "nitrogen": 0}, "what": "one cell of amorphous La₀.₉Ga₀.₁O₁.₅", "formula": "Ga4La34O57", "method": "Quenched from the melt with the learned potential PET-MAD, which also gave the vibrations, and relaxed with its cell in r²SCAN (our DFT code). The gap with vibrations is from one snapshot, so its difference from the gap at rest is noisy. A gap is at Γ. It passes over one filled level for every 20 anions, and up to as many empty ones that are spread over fewer than ten atoms. The optical permittivity is from r²SCAN in VASP.", "check_against_measurements": {"summary": "Barriers for holes were compared with 18 photoemission values from three groups, mostly of simple oxides on GaN. A change of insulator within one group's values was 0.63 eV off, against 1.03 eV for predicting no change, but among the metal oxides alone it was hardly better than predicting no change. Barriers for electrons failed the same check (1.6 eV off, no better than no change), and oxynitrides, the interface's own dipole and the other properties are unchecked.", "properties": {"barrier for holes": {"bar": "missed, with an error in a change of 0.63 eV, where 0.5 was allowed and predicting no change gives 1.03", "least_change_taken_as_resolved": "0.65 eV"}}, "failed": {"barrier for electrons": "an error in a change of 1.63 eV, against a bar of 0.50 and 1.60 for predicting no change"}}, "known_limit": "Against 12 measured cases on GaN and SiC, ten of this method's conduction edges were within about 0.8 eV, as often high as low. MgO's was about 3 eV too low, and that of an oxide of Al and Ti 1.5 eV too high. So a change in the barrier for electrons between insulators was no better than predicting none.", "caveats": ["By our own rule, a cell is partly crystallised if its cations' strongest Bragg peak is over half a perfect crystal's. Glassy ones have 0.15 to 0.4 of it, and some lie between.", "The hybrid's gaps of these glasses can miss those of real films by about 2 eV either way. Silica's is 9.9 eV against a measured 8.9 (Afanas'ev and Stesmans, 2000), and MgO's barriers on GaN are 2.3 eV for holes and 0.1 for electrons, against a measured 1.2 and 2.8 (Supardan and colleagues, 2019)."], "quench_ps": 14.1, "partly_crystallised": false, "density_g_cm3": 5.8, "optical_permittivity_zz": 3.94, "gap_ev": {"r2scan": 3.452, "hse06": 4.44, "dielectric_dependent_pbe0": 5.212, "dielectric_dependent_pbe0_with_vibrations": 4.815}, "cations": {"Ga": {"anions_around": 4.25, "median_bond_angstrom": 1.855}, "La": {"anions_around": 6.088, "median_bond_angstrom": 2.448}}, "largest_force_left_ev_angstrom": 0.049, "structure_from_learned_potential": {"lattice_angstrom": [[11.889, 0.0, 0.0], [0.0, 11.889, 0.0], [0.0, 0.0, 11.889]], "sites_fractional": [["O", 0.4263, 0.6259, 0.4783], ["La", 0.2454, 0.0321, 0.3449], ["La", 0.3704, 0.674, 0.9064], ["O", 0.5059, 0.3693, 0.8747], ["La", 0.7846, 0.8961, 0.0648], ["La", 0.0432, 0.0125, 0.5816], ["O", 0.9322, 0.3054, 0.2565], ["O", 0.9395, 0.8111, 0.4746], ["O", 0.7047, 0.4554, 0.1964], ["O", 0.4724, 0.3246, 0.202], ["La", 0.9515, 0.4253, 0.6524], ["O", 0.816, 0.054, 0.1973], ["La", 0.7316, 0.2173, 0.5564], ["O", 0.088, 0.402, 0.8139], ["La", 0.8336, 0.9632, 0.3768], ["La", 0.6955, 0.6542, 0.241], ["La", 0.6044, 0.9801, 0.5883], ["O", 0.3265, 0.5607, 0.7471], ["La", 0.6043, 0.1793, 0.8895], ["O", 0.9535, 0.9664, 0.9879], ["La", 0.3618, 0.819, 0.551], ["Ga", 0.5764, 0.6612, 0.5048], ["O", 0.1867, 0.2207, 0.2438], ["O", 0.7674, 0.7424, 0.8391], ["O", 0.1582, 0.6962, 0.898], ["O", 0.8988, 0.2995, 0.5054], ["O", 0.2224, 0.9174, 0.6612], ["O", 0.1994, 0.1493, 0.5022], ["La", 0.8145, 0.432, 0.3728], ["O", 0.6478, 0.0508, 0.3967], ["La", 0.0329, 0.6466, 0.4256], ["O", 0.0982, 0.443, 0.5134], ["O", 0.9793, 0.862, 0.7081], ["O", 0.6522, 0.5591, 0.4197], ["O", 0.6636, 0.269, 0.0555], ["O", 0.5639, 0.1491, 0.6816], ["O", 0.74, 0.3665, 0.6842], ["O", 0.9821, 0.1175, 0.7282], ["La", 0.9964, 0.1164, 0.1621], ["La", 0.2797, 0.5049, 0.5565], ["La", 0.1333, 0.7466, 0.7142], ["Ga", 0.0032, 0.6239, 0.1651], ["O", 0.1951, 0.0449, 0.9348], ["O", 0.9664, 0.7285, 0.0595], ["O", 0.2974, 0.475, 0.342], ["La", 0.5773, 0.4601, 0.7169], ["O", 0.0351, 0.4865, 0.0925], ["La", 0.3455, 0.9883, 0.8257], ["La", 0.3742, 0.1891, 0.5933], ["O", 0.135, 0.6527, 0.2437], ["O", 0.1681, 0.9902, 0.1695], ["O", 0.8974, 0.5987, 0.2762], ["O", 0.4996, 0.5922, 0.224], ["O", 0.5727, 0.623, 0.8656], ["O", 0.4426, 0.3799, 0.5693], ["La", 0.2112, 0.4076, 0.1591], ["La", 0.0712, 0.2698, 0.405], ["O", 0.7086, 0.0143, 0.9263], ["O", 0.6546, 0.3009, 0.3909], ["O", 0.2322, 0.2878, 0.0085], ["Ga", 0.617, 0.7573, 0.7634], ["O", 0.287, 0.2074, 0.7587], ["O", 0.9599, 0.2278, 0.0082], ["O", 0.3235, 0.8504, 0.9575], ["La", 0.0065, 0.5696, 0.9121], ["La", 0.4986, 0.4342, 0.3674], ["La", 0.8407, 0.7241, 0.6325], ["O", 0.6838, 0.7135, 0.0622], ["La", 0.311, 0.1248, 0.0866], ["O", 0.8834, 0.5558, 0.5191], ["O", 0.0176, 0.061, 0.3777], ["O", 0.7108, 0.8691, 0.6907], ["La", 0.088, 0.2001, 0.867], ["O", 0.8172, 0.0383, 0.5685], ["La", 0.1227, 0.8685, 0.0189], ["O", 0.431, 0.0715, 0.2424], ["La", 0.6193, 0.1888, 0.2333], ["O", 0.4766, 0.8285, 0.7388], ["O", 0.8071, 0.5104, 0.943], ["O", 0.572, 0.812, 0.4754], ["O", 0.3401, 0.8436, 0.3505], ["La", 0.8472, 0.3669, 0.0806], ["La", 0.8539, 0.98, 0.8003], ["La", 0.3276, 0.6602, 0.282], ["La", 0.3029, 0.3846, 0.8542], ["O", 0.4155, 0.0066, 0.5071], ["Ga", 0.7176, 0.6348, 0.9364], ["O", 0.7077, 0.8523, 0.2544], ["O", 0.6364, 0.6453, 0.6469], ["O", 0.339, 0.5105, 0.0272], ["O", 0.4476, 0.0998, 0.9502], ["La", 0.5395, 0.4429, 0.0687], ["O", 0.2006, 0.6893, 0.5317], ["La", 0.527, 0.9197, 0.3121], ["O", 0.9848, 0.6167, 0.7191]]}, "structure_after_r2scan": {"lattice_angstrom": [[11.508, 0.247, -0.473], [0.247, 12.021, -0.349], [-0.473, -0.349, 12.273]], "sites_fractional": [["O", 0.4337, 0.6377, 0.49], ["La", 0.2312, 0.0261, 0.3499], ["La", 0.3819, 0.6594, 0.9267], ["O", 0.51, 0.3766, 0.8686], ["La", 0.7762, 0.8888, 0.0587], ["La", 0.0364, 0.0007, 0.5913], ["O", 0.9203, 0.3007, 0.245], ["O", 0.9503, 0.8101, 0.4741], ["O", 0.6996, 0.453, 0.1972], ["O", 0.4482, 0.3185, 0.1978], ["La", 0.9652, 0.4354, 0.6461], ["O", 0.8139, 0.0475, 0.1996], ["La", 0.7577, 0.2131, 0.5516], ["O", 0.0757, 0.4031, 0.8205], ["La", 0.8394, 0.9474, 0.364], ["La", 0.6722, 0.6467, 0.2406], ["La", 0.6283, 0.9715, 0.5917], ["O", 0.3008, 0.5668, 0.7634], ["La", 0.5987, 0.1768, 0.892], ["O", 0.9537, 0.9567, 0.0022], ["La", 0.362, 0.8293, 0.5551], ["Ga", 0.5935, 0.6584, 0.5072], ["O", 0.1741, 0.2365, 0.2246], ["O", 0.7186, 0.7663, 0.8999], ["O", 0.1312, 0.6964, 0.9284], ["O", 0.9222, 0.2955, 0.4969], ["O", 0.2233, 0.9227, 0.6569], ["O", 0.2384, 0.1838, 0.4728], ["La", 0.8131, 0.4268, 0.3715], ["O", 0.6611, 0.0469, 0.3936], ["La", 0.0394, 0.6403, 0.4256], ["O", 0.1165, 0.4508, 0.5233], ["O", 0.9917, 0.8668, 0.7202], ["O", 0.6496, 0.5508, 0.412], ["O", 0.6629, 0.2644, 0.0578], ["O", 0.6034, 0.1502, 0.6777], ["O", 0.7693, 0.3727, 0.6687], ["O", 0.9748, 0.1206, 0.732], ["La", 0.9892, 0.1211, 0.1586], ["La", 0.2992, 0.5175, 0.5701], ["La", 0.1521, 0.7425, 0.7412], ["Ga", 0.9791, 0.6244, 0.1682], ["O", 0.1916, 0.0499, 0.936], ["O", 0.9031, 0.7157, 0.071], ["O", 0.2791, 0.4745, 0.3521], ["La", 0.6068, 0.4593, 0.7281], ["O", 0.0206, 0.4906, 0.0884], ["La", 0.3381, 0.0009, 0.8182], ["La", 0.4015, 0.1958, 0.5939], ["O", 0.1179, 0.6624, 0.2437], ["O", 0.185, 0.9998, 0.1656], ["O", 0.8863, 0.5912, 0.2777], ["O", 0.4742, 0.5749, 0.2396], ["O", 0.5525, 0.636, 0.8277], ["O", 0.4635, 0.3859, 0.5766], ["La", 0.2132, 0.4124, 0.1496], ["La", 0.0956, 0.2948, 0.3973], ["O", 0.7148, 0.0222, 0.9273], ["O", 0.6615, 0.2953, 0.3893], ["O", 0.2357, 0.2915, 0.9997], ["Ga", 0.6212, 0.7663, 0.7639], ["O", 0.3062, 0.202, 0.7492], ["O", 0.9439, 0.2211, 0.0038], ["O", 0.2982, 0.8324, 0.8892], ["La", 0.9813, 0.5813, 0.9141], ["La", 0.4915, 0.4227, 0.3666], ["La", 0.8536, 0.7365, 0.6189], ["O", 0.5806, 0.6339, 0.0559], ["La", 0.3201, 0.1374, 0.0965], ["O", 0.893, 0.5634, 0.5117], ["O", 0.036, 0.0399, 0.3795], ["O", 0.7359, 0.8639, 0.7159], ["La", 0.0762, 0.2143, 0.876], ["O", 0.8292, 0.0189, 0.5582], ["La", 0.1378, 0.8812, 0.0128], ["O", 0.469, 0.066, 0.2195], ["La", 0.637, 0.1749, 0.2286], ["O", 0.4955, 0.8589, 0.7123], ["O", 0.7724, 0.5081, 0.9254], ["O", 0.6206, 0.7998, 0.4654], ["O", 0.3346, 0.8458, 0.3563], ["La", 0.8401, 0.375, 0.0771], ["La", 0.8672, 0.9897, 0.8203], ["La", 0.315, 0.6588, 0.3034], ["La", 0.2975, 0.3837, 0.8502], ["O", 0.4331, 0.0079, 0.5071], ["Ga", 0.6759, 0.631, 0.9433], ["O", 0.6935, 0.8426, 0.2315], ["O", 0.6594, 0.6493, 0.649], ["O", 0.3298, 0.5041, 0.0185], ["O", 0.4471, 0.1002, 0.9564], ["La", 0.5279, 0.4303, 0.0755], ["O", 0.2044, 0.6937, 0.5493], ["La", 0.526, 0.9223, 0.3212], ["O", 0.9827, 0.6259, 0.7293]]}, "run_times": ["r²SCAN and HSE06 on the channel's crystal in our DFT code (4 atoms): 11 s on 16 vCPUs (Intel Xeon).", "melt, quench and vibrations of the glass with PET-MAD, 6 runs (95 atoms): 1,772 to 2,278 s each on 4 vCPUs (AMD EPYC, Intel Xeon).", "r²SCAN relaxation of the glass in our DFT code, 6 runs (95 atoms): 140 to 1,035 s each on 16 vCPUs (AMD EPYC).", "levels of the glass in our DFT code, once with HSE06 and twice with dielectric-dependent PBE0, 6 runs (95 atoms): 300 to 562 s each on 16 vCPUs (AMD EPYC, Intel Xeon).", "melt and quench of the insulator on the channel with PET-MAD, 10 runs (277 atoms): 1,305 to 1,828 s each on 16 vCPUs (AMD EPYC).", "r²SCAN relaxation of the stack in our DFT code, 10 runs (367 atoms): 391 to 1,354 s each on 16 vCPUs (AMD EPYC, Intel Xeon)."]}